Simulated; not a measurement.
{"formula": "MnPtSb", "space_group": "F-43m", "property": "surface energy and work function", "of": {"face": "(1 1 0)", "termination": "MnPtSb, with MnPtSb at 2.20 Å beneath it as cut"}, "method": {"name": "r²SCAN on a slab", "program": "dft", "known_error": "In our r²SCAN tests on four faces of Fe and Ni, work functions were 0.25 to 1.0 eV too low, and Fe's mean surface energy matched measurement; other magnets' are untested."}, "notes": ["The slab was started in the crystal's magnetic order, and no other was tried at the face.", "The surface stress is rough: in our test on one face of a metal, it went from 0.8 to 1.9 N/m with the mesh and the thickness.", "The moments are sizes, for each element's outermost atoms, however deep those lie. Each is within a sphere whose radius is about 0.4 of its atom's shortest bond, so a change in that bond at the face changes the value by that alone.", "The cut breaks 14.7 Mn–Sb (3.11 Å), 7.3 Mn–Pt (2.69 Å) and 7.3 Pt–Sb (2.69 Å) bonds per nm², for the two new faces together.", "The slab is bare and stoichiometric. A learned potential (PET-OMat) chose its cut and starting positions, from which r²SCAN relaxed it. A reconstruction may have been missed, and no other thickness was tried.", "The values leave out spin–orbit coupling.", "The remaining notes are on the crystal's structure and ground state.", "r²SCAN can give a metal moments that are too large, or that the real one lacks, and can choose the wrong order.", "r²SCAN's large moments on Mn made several metals' volumes over 5% too large in our tests."], "caution": "The crystal's structure or ground state is in some doubt; see the notes after the results.", "values": {"surface_energy_J_per_m2": 1.12, "work_function_eV": 4.6, "tensile_surface_stress_averaged_over_directions_N_per_m": 1.0, "outer_atoms_move_out_from_slab_middle_A": {"Mn": -0.12, "Pt": -0.18, "Sb": 0.16}, "moment_within_spheres_of_topmost_atoms_μB": {"Mn": 4.22}, "their_moment_within_spheres_in_the_crystal_μB": {"Mn": 4.12}}, "structure": {"cell": {"a": 6.213}, "sites": [["Mn", "4a", 0, 0, 0], ["Pt", "4c", 0.25, 0.25, 0.25], ["Sb", "4b", 0.5, 0.5, 0.5]], "relaxed_in": "r²SCAN", "starting_structure": "a measured one from the Crystallography Open Database", "slab": {"atoms": 15, "thickness_A": 11.0, "surface_cell": {"a": 4.39, "b": 6.21, "gamma": 90.0}}}, "ground_state": {"method": "r²SCAN", "program": "dft", "energy_above_hull_meV_per_atom": 0, "magnetic_order": "ferromagnetic"}, "notes_on_the_results": {"notes": ["The remaining notes are on the crystal's structure and ground state.", "Learned potentials relaxed some other structures of this formula and put them higher, and DFT didn't calculate them, so one may still be lower."]}, "run_times": {"this_property": ["The learned potential PET-OMat, first guess at the structure, which DFT may not use (3 atoms): 7 s on 4 vCPUs (Intel Xeon).", "The learned potential PET-OMat, screening and relaxations of candidate slabs, 3 runs (at most 96 atoms): from 28 s (1 face) to 59 s (7 faces) on 16 vCPUs, summing to 1.9 min.", "r²SCAN relaxation in a fixed cell, 3 runs (spin-polarised, cell with vacuum): from 24 s (12 atoms, 81 k-points, 4 steps) to 67 s (24 atoms, 36 k-points, 5 steps) on 16 vCPUs (AMD EPYC), summing to 2.5 min.", "r²SCAN single point, 4 runs (spin-polarised): from 22 s (12 atoms, 169 k-points, cell with vacuum) to 54 s (15 atoms, 117 k-points, cell with vacuum) on 16 vCPUs (AMD EPYC), summing to 2.9 min.", "r²SCAN single point, 2 runs (3 atoms, spin-polarised): 86 s (3,211 k-points) and 2.9 min (3,510 k-points) on 4 vCPUs (AMD EPYC).", "Together these used 2.2 vCPU-hours.", "These runs were for 3 cuts of its faces together."]}}